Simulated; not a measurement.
{"formula": "Pt2Cu5Au2", "space_group": "C2/m", "property": "Mössbauer parameters", "of": {"nucleus": "197Au"}, "method": {"name": "r²SCAN", "program": "dft", "known_error": "Those of linear gold(I) were 11 to 38% too small, and those of square-planar gold(III) up to 1.9 mm/s off, most of all where the measured one is near zero."}, "notes": ["Spin–orbit coupling is left out, which can move the gradients at and beside Pt and Au. In our tests it moved some heavy elements' by next to nothing, and Bi's in Bi₂Se₃ by over half."], "values": {"sites": {"Au": {"isomer_shift_mm_per_s": null, "quadrupole_splitting_mm_per_s": 0.64, "Vzz_1e21_V_per_m2": 5.91, "asymmetry": 0.41, "Vzz_axis": "at 14° to its shortest bond (to Cu)"}}}, "structure": {"cell": {"a": 14.646, "b": 2.755, "c": 6.332, "beta": 98.9}, "sites": [["Pt", "4i", 0.104, 0, 0.3841], ["Cu", "2a", 0, 0, 0], ["Cu", "4i", 0.2792, 0, 0.3466], ["Cu", "4i", 0.4508, 0, 0.3116], ["Au", "4i", 0.3341, 0, 0.961]], "relaxed_in": "r²SCAN", "starting_structure": "a calculated one from the Alexandria database"}, "ground_state": {"method": "r²SCAN", "program": "dft", "energy_above_hull_meV_per_atom": 81, "magnetic_order": "none"}, "notes_on_the_results": {"notes": ["The parameters are for atoms at rest. Velocities are for the γ ray of 77.3 keV. The splitting has the sign of eQVzz, for the ground level's tabulated quadrupole moment Q of +547 mb (Stone, IAEA, INDC(NDS)-0833, 2021).", "At Au the isomer shift comes out as +0.91 mm/s.", "By Löwdin's projections in the DFT code, Au's d orbitals hold 9.74 electrons, and dxy + dx²−y² − (dxz + dyz)/2 − dz² is −0.01, with z along the axis of Vzz. These counts move charge from anions to cations, so they compare only between sites with like neighbours, and to about 0.03 electron. A positive imbalance makes Vzz more positive, but uneven p orbitals, which aren't counted, often outweigh it.", "The isomer shift is against a source in Pt, from the density at the nucleus by a straight line that is fitted to the measured shifts of 12 sites. It misses those by nearly a fifth of their range, so the shift isn't given as a value.", "The remaining notes are on the crystal's structure and ground state.", "The crystal's relaxation began in space group P-1 with 9 atoms in the primitive cell, and ended within 0.03 Å of the higher symmetry of space group C2/m."]}, "run_times": {"this_property": ["r²SCAN single point with electric field gradients (9 atoms, 3,240 k-points): 42 s on 16 vCPUs (AMD EPYC).", "r²SCAN single point with electric field gradients on a coarser k-mesh as a check (9 atoms, 1,512 k-points): 82 s on 16 vCPUs (Intel Xeon).", "r²SCAN single point (9 atoms, 720 k-points): 35 s on 16 vCPUs (Intel Xeon).", "Together these used 42 vCPU-minutes."]}}